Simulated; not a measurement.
{"formula": "Sc2MgHf", "space_group": "P4/mmm", "property": "optical response and colour of a metal", "method": {"name": "r²SCAN", "program": "dft", "known_error": "In our tests on 21 metals, its reflectance near 633 nm missed the measured one by 4 percentage points in the median, but by 19 to 28 in copper, TiN and AuAl₂, and in an earlier test by 38 in VN."}, "notes": ["The spectrum is that of independent particles, without local fields or spin–orbit coupling. The free electrons' damping isn't calculated, but taken as 0.1 eV. The transitions between bands are smeared by 0.1 eV, and their lifetimes, which would smooth peaks and dips, are left out.", "A reflectance is a flat surface's at normal incidence, and the colour is that of its mirror reflection in daylight. They and ε are means over polarisations. The film is free-standing and has that mean ε, and the sunlight is AM1.5G. The sphere is far smaller than the wavelength, and a value for a range is a mean over photon energy. The dip is the lowest clear local minimum from 390 to 750 nm, and its place is only rough.", "The lowest plasmon is taken as the first energy at which ε₁ rises through zero with an ε₂ under 2, or under 5 if that zero is sharp. The strongest peak of energy loss can lie far higher. Over 8 eV ε₁ often grazes zero, so the plasmon can be many eV wide, and another zero could have counted. Its energy hasn't been tested against measurement."], "structure": {"cell": {"a": 3.249, "c": 8.873}, "sites": [["Sc", "2g", 0, 0, 0.2567], ["Mg", "1c", 0.5, 0.5, 0], ["Hf", "1d", 0.5, 0.5, 0.5]], "relaxed_in": "r²SCAN", "starting_structure": "a calculated one from the Open Quantum Materials Database"}, "values": {"unscreened_plasma_energy_of_free_electrons_eV": 2.96, "least_unscreened_plasma_energy_over_polarisations_eV": 1.57, "polarisation_of_plasmon_and_onset": "across c", "lowest_plasmon_eV": 13.99, "interband_onset_eV": null, "reflectance_percent": {"450 nm": 47, "550 nm": 60, "633 nm": 58, "650 nm": 56}, "permittivity_at_633_nm": {"ε1": -3.0, "ε2": 22}, "dip_in_reflectance": {"wavelength_nm": 440, "reflectance_percent": 47}, "interband_ε2": {"0.5 eV": 75, "0.75 eV": 42, "1 eV": 35, "1.25 eV": 33, "1.5 eV": 20, "2 eV": 22, "3 eV": 12, "5 eV": 4.9}, "plasmonic_quality_−ε1/ε2_at_633_nm": 0.14, "colour_CIELAB": {"L*": 81, "a*": -2, "b*": 10, "C*": 10}, "sunlight_absorbed_by_an_opaque_piece_percent": 40, "daylight_through_a_10_nm_film_percent": 28, "width_of_hyperbolic_range_eV": 0.0, "absorption_of_a_small_sphere_in_water_um2_per_um3": {"400 to 700 nm": 20, "700 to 1350 nm": 5.9}, "mean_interband_ε2_from_800_to_2500_nm": 38}, "ground_state": {"method": "r²SCAN", "program": "dft", "energy_above_hull_meV_per_atom": 5, "magnetic_order": "none"}, "notes_on_the_results": {"notes": ["The free electrons' plasma energy is 2.96 eV (3.5 across c and 1.6 along c). The plasmon is given for light polarised across c, where the crystal conducts best. That polarisation's ε₁ first rises through zero at 1.78 eV, but with an ε₂ of 15 that is too damped to count as a plasmon. The lowest zero that is sharp, or has little loss, is the plasmon at 13.99 eV.", "Up to 8 eV, the mean ε₂ of the transitions between bands has a local peak of 6.1 at 5.6 eV. For light polarised across c, the ε₂ of the transitions between bands is already over 1 at 0.3 eV, the lowest energy that is looked at, so no onset is given. A clear window, in which it stays under 1 just above the plasmon, is looked for only where the plasmon lies under 5 eV.", "At 633 nm, depending on the polarisation, it reflects 56% across c and 62% along c, a contrast of 7 points by the unrounded values.", "Between 0.5 and 5 eV, a small sphere of it in water absorbs with its most prominent peak at 4.96 eV, where its cross-section for each volume is 95 μm² per μm³ and ε is −1.8 + 4.6i. The sphere's plasmon needs ε₁ near −3.5 and a small ε₂.", "From 0.3 eV, the lowest energy that is looked at, to 1.46 eV, ε₁ is negative for one polarisation and positive for another, and that is the widest of several such stretches. But to count as hyperbolic it has to be larger in size than ε₂ in both, and no such range is 0.05 eV wide. Within that stretch it comes nearest at 0.47 eV, where ε is −50 + 95i across c and 40 + 76i along c."]}, "run_times": {"this_property": ["r²SCAN single point with independent-particle optics (4 atoms, 600 k-points, 300-point k-mesh for the optics, 72 bands, k·p interpolation between the k-points): 29 s on 4 vCPUs (AMD EPYC)."]}}